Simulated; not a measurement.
{"formula": "InIr4Se8", "space_group": "F-43m", "property": "relaxed structure and formation energy", "method": {"name": "r²SCAN", "program": "dft", "known_error": "On compounds other than oxides and halides in our tests, it missed measured formation enthalpies by 0.06 eV per atom and volumes by 1.6% on average. Its competing phases and elements may have used any of our builds. Put on one zero, their energies agreed within 0.13 meV per atom in nine of ten, but about one magnetic run in fifty ended in another state."}, "notes": ["A learned potential took the relaxation's first steps, and DFT finished it. No distortion of lower symmetry was looked for, except any that an order of spins or orbitals brings, so the crystal may be unstable against one.", "The values with spin–orbit coupling rest on a further run, with no atom moved. All the others leave it out.", "The hull is built from a list of measured and predicted phases of these elements, in the same method. Most of those were relaxed by a learned potential and then loosely by DFT, which in a few left the potential's cell as it was.", "In our tests the cohesive energies of 22 transition metals missed by 0.4 eV per atom on average, and a compound carries its elements' errors in proportion.", "The states at the Fermi level are averaged over about 0.1 eV.", "A label such as Se1 counts that element's sites, in the structure's order.", "Our list of phases has no other structure of this formula, so none was compared."], "values": {"formation_energy_eV_per_atom": -0.41, "energy_above_hull_meV_per_atom": 35, "cohesive_energy_eV_per_atom": 4.34, "band_gap_eV": 0.0, "states_at_fermi_level_per_eV_per_atom": 0.64, "unenhanced_sommerfeld_coefficient_mJ_per_K2_per_mol_of_atoms": 1.51, "density_g_per_cm3": 8.38, "volume_Å3_per_atom": 23.1, "magnetic_order": "none", "formation_energy_with_spin_orbit_eV_per_atom": -0.415, "band_gap_with_spin_orbit_eV": 0.0, "states_at_fermi_level_with_spin_orbit_per_eV_per_atom": 0.57, "dimensions_of_bonding": 3, "is_polar": false, "nearest_neighbours_Å": {"Ir–Se": 2.47, "In–Se": 2.62}, "neighbours": {"In": "4 Se at 2.62 Å [InSe₄ tetrahedron]", "Ir": "6 Se (3 at 2.47 and 3 at 2.53 Å) [IrSe₆ octahedron, angles 79 to 98°]", "Se1": "3 Ir at 2.53 Å and 1 In at 2.62 Å", "Se2": "3 Ir at 2.47 Å"}, "shortest_distances_of_other_pairs_Å": {"Ir–Ir": 3.64}, "lowest_mixture_of_other_formulas": [{"formula": "IrSe2", "space_group": "Pnma", "share_of_atoms": 0.75, "formation_energy_eV_per_atom": -0.416, "structure_is_from": "the Materials Project"}, {"formula": "In2Se3", "space_group": "P6_1", "share_of_atoms": 0.192, "formation_energy_eV_per_atom": -0.692, "structure_is_from": "the Materials Project"}, {"formula": "Ir", "share_of_atoms": 0.058}], "energy_above_that_mixture_meV_per_atom": 35}, "structure": {"cell": {"a": 10.631}, "sites": [["In", "4a", 0, 0, 0], ["Ir", "16e", 0.3788, 0.3788, 0.3788], ["Se", "16e", 0.1422, 0.1422, 0.1422], ["Se", "16e", 0.6112, 0.6112, 0.6112]], "relaxed_in": "r²SCAN", "before_relaxation": {"source": "a calculated one from the Alexandria database", "space_group": "F-43m", "cell": {"a": 10.744}, "sites": [["In", "4a", 0, 0, 0], ["Ir", "16e", 0.3788, 0.3788, 0.3788], ["Se", "16e", 0.1433, 0.1433, 0.1433], ["Se", "16e", 0.6101, 0.6101, 0.6101]]}}, "notes_on_the_results": {"notes": ["Through its 4 Se, In shares corners with 12 Ir. Through its 6 Se, Ir shares edges with 6 Ir, and corners with 3 In.", "The formation energy is relative to tetragonal In, fcc Ir and trigonal Se.", "No lower state came from starting with parallel spins.", "Its Fermi level lies about 0.1 eV below a gap of about 0.7 eV, with 1 hole between them for every 13 atoms."]}, "run_times": {"relaxation_and_ground_state": ["The learned potential PET-MAD, first guess at the structure, which DFT may not use (13 atoms): 16 s on 4 vCPUs (AMD EPYC).", "r²SCAN single point, 5 runs (13 atoms): from 21 s (5×5×5 k-mesh, light settings) to 45 s (7×7×7 k-mesh) on 4 vCPUs (Intel Xeon), summing to 2.5 min.", "r²SCAN relaxation (13 atoms, 5×5×5 k-mesh, 6 steps): 50 s on 4 vCPUs (Intel Xeon).", "r²SCAN single point with band energies (13 atoms, 6×6×6 k-mesh, bands at 47 k-points): 20 s on 16 vCPUs (Intel Xeon).", "r²SCAN single point with density of states (13 atoms, 4×4×4 k-mesh, 8×8×8 k-mesh for the density of states): 41 s on 4 vCPUs (Intel Xeon).", "r²SCAN+SOC single point with density of states (13 atoms, 4×4×4 k-mesh, 8×8×8 k-mesh for the density of states): 36 s on 16 vCPUs (Intel Xeon).", "Together these used 32 vCPU-minutes."]}}